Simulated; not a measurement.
{"formula": "KCl", "space_group": "Fm-3m", "property": "an insulator's onset of absorption, refractive index and limiting solar efficiency", "method": {"name": "an absorption spectrum, starting from the crystal as relaxed in r²SCAN+rVV10", "program": "dft", "settings": {"gap": "own", "wavelength": 589, "thickness": 500}, "run_in": "r²SCAN+rVV10", "by_quantity": ["optical gap: r²SCAN+rVV10 with independent particles and r²SCAN+rVV10's gap, where absorption reaches 1 per μm", "birefringence: r²SCAN+rVV10 with independent particles and r²SCAN+rVV10's gap, at 589 nm; in size", "birefringence: r²SCAN+rVV10 with independent particles and r²SCAN+rVV10's gap, at long wavelengths; in size", "electronic permittivity: r²SCAN+rVV10 with independent particles and r²SCAN+rVV10's gap", "refractive index: r²SCAN+rVV10 with independent particles and r²SCAN+rVV10's gap, at 589 nm", "refractive index: r²SCAN+rVV10 with independent particles and r²SCAN+rVV10's gap, at long wavelengths"], "in_general": "Direct transitions are summed as independent particles, usually on r²SCAN's bands, and all are moved by one shift, to the chosen method's least direct gap. Excitons, local fields, phonons and spin–orbit coupling are left out. Abbe numbers are typically a quarter too high, and absorption near the edge is often only half the measured. The DFT code gives the shifted dielectric function and the gap's transitions, from few k-points, since it interpolates by k·p theory. Our own scripts work out the absorption, indices, Kane energy and a film's limiting efficiency under NREL's ASTM G173 spectrum."}, "values": {"photon_energy_at_which_absorption_reaches_1_per_μm_in_eV": 5.83, "height_of_the_onset_of_absorption_above_the_band_gap_in_eV": 0.01, "Kane_energy_of_the_transition_across_the_least_direct_gap_in_eV": 6.95, "spread_of_the_onset_of_absorption_between_polarisations_in_eV": 0, "absorption_coefficient_at_589_nm_in_per_μm": 0, "limiting_solar_efficiency_of_a_film_500_nm_thick_in_%": 0, "refractive_index_at_589_nm": 1.6, "refractive_index_at_589_nm_if_that_lies_below_the_direct_gap": 1.6, "long-wave_refractive_index_by_independent_particles": 1.58, "electronic_permittivity_by_independent_particles": 2.48, "birefringence_at_589_nm": 0, "birefringence_at_589_nm_if_that_lies_below_the_direct_gap": 0, "long-wave_birefringence_by_independent_particles": 0, "Abbe_number": 42.4}, "structure": {"cell": {"a": 6.234}, "sites": [["K", "4a", 0, 0, 0], ["Cl", "4b", 0.5, 0.5, 0.5]], "relaxed_in": "r²SCAN+rVV10", "starting_structure": "a measured one from the Crystallography Open Database"}, "notes_on_the_results": {"notes": ["Optical spectrum by independent particles, in the DFT code with r²SCAN+rVV10, without excitons, local fields, phonons or spin–orbit coupling. The least direct gap is the same as in r²SCAN+rVV10, 5.82 eV. That is also its band gap.", "The transition across r²SCAN+rVV10's least direct gap, at Γ, is allowed: its Kane energy 2|p|²/m is 6.95 eV, as a mean over polarisations. That is summed over the 3 transitions within about 0.03 eV of the lowest.", "Averaged over polarisations, absorption reaches 1 per μm (10⁴ cm⁻¹) at 5.83 eV, which is 0.01 eV above the band gap of 5.82 eV, and 10 per μm at 6.70 eV. At 589 nm (2.10 eV) there is none.", "Up to 13 eV, the mean ε₂ has peaks of 4.3 at 8.5 eV and 4.9 at 11.1 eV.", "With the ions held, the mean permittivity is 2.48 in the static limit, for a long-wave index of 1.58. At 589 nm the refractive index is 1.60. The index rises by 0.0140 from 656 to 486 nm, for an Abbe number of 42.4.", "So wide a gap takes little sunlight: a film 500 nm thick would have a limiting efficiency of 0.0%."]}, "run_times": {"this_calculation": ["r²SCAN+rVV10 single point with independent-particle optics, 2 runs (2 atoms, 7×7×7 k-mesh): 7 s (1 k-point for the optics, 8 empty bands) and 12 s (13 empty bands) on 4 vCPUs (Intel Xeon)."]}}